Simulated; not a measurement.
{"formula": "NiMn2Te3", "space_group": "P2_1/m", "property": "altermagnetism and spin splitting", "method": {"name": "r²SCAN+rVV10", "program": "dft", "known_error": "Its classing of a given order agreed with a second analysis for all 137 antiferromagnets in our tests, so it is as sure as the calculated order and structure."}, "notes": ["The values leave out spin–orbit coupling.", "The remaining notes are on the crystal's structure and ground state.", "r²SCAN+rVV10 can give a metal moments that are too large, or that the real one lacks, and can choose the wrong order.", "r²SCAN's large moments on Mn made several metals' volumes over 5% too large in our tests."], "values": {"is_altermagnet": false, "largest_spin_moment_within_a_sphere_μB": 4.06}, "structure": {"cell": {"a": 7.513, "b": 3.961, "c": 10.2, "beta": 103.74}, "sites": [["Ni", "2e", 0.0483, 0.25, 0.4308], ["Mn", "2e", 0.1735, 0.25, 0.6983], ["Mn", "2e", 0.6217, 0.25, 0.0859], ["Te", "2e", 0.5473, 0.25, 0.8141], ["Te", "2e", 0.7426, 0.25, 0.4971], ["Te", "2e", 0.9852, 0.25, 0.1756]], "relaxed_in": "r²SCAN+rVV10", "starting_structure": "a calculated one from the Open Quantum Materials Database"}, "ground_state": {"method": "r²SCAN+rVV10", "program": "dft", "energy_above_hull_meV_per_atom": 38, "magnetic_order": "antiferromagnetic"}, "notes_on_the_results": {"notes": ["In the calculated order, spins are parallel out to 2.63 Å, and opposed in all of the Mn1–Ni pairs at 2.67 Å and in all at 2.72 Å. An element's sites are numbered as they come in the structure. The real crystal's pattern can be another.", "It isn't an altermagnet, since a translation takes one spin's atoms to the other's, which makes the two spins' bands the same at every k-point. None of the orders that were searched is one."]}}